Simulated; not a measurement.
{"formula": "AgAlI4", "space_group": "I-4", "property": "electric field gradients and quadrupole couplings", "method": {"name": "r²SCAN+rVV10", "program": "dft", "known_error": "In our tests on 74 crystals, 83 quadrupole couplings of various elements lay typically 10% from the measured ones, and within 25% four times in five, though small ones can be far off."}, "notes": ["The gradients are for atoms at rest. Vzz is the tensor's principal value of largest size. A coupling is the size of eQVzz/h, for the isotope's tabulated quadrupole moment Q (Stone, IAEA, INDC(NDS)-0833, 2021).", "Spin–orbit coupling is left out, which can move the gradients at and beside I. In our tests it moved some heavy elements' by next to nothing, and Bi's in Bi₂Se₃ by over half.", "The remaining notes are on the crystal's structure and ground state.", "r²SCAN+rVV10 puts Cu's and Ag's filled d levels too high, so such a compound's gap is typically 1 to 2 eV too narrow, and can close.", "With spin–orbit coupling a gap in r²SCAN+rVV10 is usually too narrow, so it needn't be nearer the real one than the gap without."], "values": {"sites": {"Ag": {"Vzz_1e21_V_per_m2": 0.48, "asymmetry": 0.0}, "Al": {"Vzz_1e21_V_per_m2": 0.3, "asymmetry": 0.0, "isotope": "27Al", "quadrupole_coupling_size_MHz": 1.07, "highest_NQR_line_MHz": 0.32}, "I": {"Vzz_1e21_V_per_m2": 40.3, "asymmetry": 0.75, "Vzz_axis": "towards a neighbouring Al", "isotope": "127I", "quadrupole_coupling_size_MHz": 670, "highest_NQR_line_MHz": 185}}}, "structure": {"cell": {"a": 6.29, "c": 11.651}, "sites": [["Ag", "2a", 0, 0, 0], ["Al", "2c", 0, 0.5, 0.25], ["I", "8g", 0.2199, 0.2424, 0.3711]], "relaxed_in": "r²SCAN+rVV10", "starting_structure": "a calculated one, made by putting other elements into a structure from the Materials Project or the Crystallography Open Database and relaxing it with the learned potential PET-OMat"}, "ground_state": {"method": "r²SCAN+rVV10", "program": "dft", "energy_above_hull_meV_per_atom": 0, "magnetic_order": "none"}, "notes_on_the_results": {"notes": ["By Löwdin's projections, I's p orbital along the axis of Vzz holds 1.55 electrons, and the two across it 1.87 each on average. These counts move charge from anions to cations, so they compare only between sites with like neighbours, and to about 0.03 electron. In our tests such counts followed large changes of a gradient, but not always those of about 10%."]}, "run_times": {"this_property": ["r²SCAN+rVV10 single point with electric field gradients (6 atoms, 200 k-points): 31 s on 4 vCPUs (Intel Xeon).", "r²SCAN+rVV10 single point (6 atoms, 200 k-points): 45 s on 4 vCPUs (Intel Xeon).", "Together these used 5.1 vCPU-minutes."]}}